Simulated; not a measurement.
{"step": "cyclo[C(CH3)CH2CH2CH2CH2]* → cyclo[C(CH3)CH2CH2CH2CH]* + H*", "face": "Rh(100)", "about": "Part of a network of reactions for the thermal atomic layer deposition of Rh on itself. The slab was cut from the crystal at rev-vdW-DF2's lattice (a = 3.811 Å), and is 7.6 Å thick, with its lowest 60% of atoms held. In rev-vdW-DF2 its surface energy is 14% above that of the lowest face that was tried, (111). In rev-vdW-DF2's tests of this slab with Cl, CO and an adatom, a finer k-mesh than the energies' moved an energy of adsorption by up to 0.01 eV (0.6%), a wider cell (where the site was the same) by 0.007 eV (0.4%), and more held layers by 0.02 eV (1.1%), where the percentages are of those energies' mean size.", "method": "Plane-wave PAW DFT in our DFT code. rev-vdW-DF2 made the structures and vibrations, from starts that learned potentials proposed, and r²SCAN+rVV10, optB88-vdW and RPBE are single points on those structures. optB88-vdW is close kin to rev-vdW-DF2, so their agreement shows little, and RPBE has no dispersion, so it binds large fragments too weakly. A star marks what is adsorbed. Each fragment is alone in its cell on a clean face, where a film that grows is crowded and rough. Energies are electronic, with no zero-point energy unless they say so. The slab is Rh80, with its lowest 48 atoms held, in a cell of 1.16 nm² by 25 Å, with a dipole correction. Its k-mesh is 2×2 shifted for structures and 3×3 for energies, which are extrapolated from a Gaussian smearing of 0.2 eV. Each energy had a search for lower electronic states. rev-vdW-DF2's also tested for a magnet, and the other methods have spin only where it found one. Wavenumbers are with the slab held still, so by the reduced mass the stretch of a bond to one of its atoms is too low, by up to about half where that atom is much the lighter. Reactants and products are each at their lowest found, and apart, from runs that aren't among those timed here. Atoms count as bonded within 1.22 times the sum of their covalent radii plus 0.1 Å, and hollows of different stacking aren't told apart.", "search": "The learned potential PET-MAD began 18 scans and 40 guesses with the bonds half made, and refined the lowest, which it also tried at 24 other places. Another learned potential climbed from 32 copies of the lowest tops. DFT tried 3 of the lowest paths, and a lower one may exist. Moves between sites and conformers are taken to be faster than the step. One calculator jumped between all these structures, which is the likely cause of any warning on its trajectory's energy.", "known_errors": ["Against 15 barriers of small molecules on Ru, Rh, Ir and NiAl, derived from measurements (three are those of functionals that match molecular beams, one of them RPBE), the mean absolute error was 0.41 eV (46% of the mean size) in rev-vdW-DF2, 0.50 (55%) in r²SCAN+rVV10, 0.35 (39%) in optB88-vdW and 0.16 (18%) in RPBE. On average rev-vdW-DF2 put the 7 from the gas 0.56 eV (77%) too low, the 5 splittings on the surface 0.29 eV (31%) too low and the 3 recombinations 0.28 eV (22%) too high. In rev-vdW-DF2, 29 differences between them of over 0.2 eV (0.87 on average) were 58% off, and 86% had the right sign. So rev-vdW-DF2 missed our pass mark (0.2 eV and 25%, with differences under 50% off and 85% right in sign). RPBE met it. Trends between faces are barely tested. No measured case had a halogen, a precursor or a large ligand, or was on Mo or a silicide.", "A random 162 steps were searched again on PET-MAD alone, about three times as hard and from another seed. In rev-vdW-DF2 its top was over 0.1 eV lower (about 14% of a typical barrier) in 24, and that much higher in 11. Only 10 of the lower ones were converged saddles that lead to the products, and those were at most 0.5 eV lower.", "As a test of the program alone, VASP made r²SCAN+rVV10 single points on the same structures for 1099 steps of smaller fragments without spin. Its barriers differed from our DFT code's by a mean 0.004 eV (0.6% of their mean size), and by at most 0.03."], "outcome": "The top is a saddle that was converged on DFT's forces, with a negative curvature along its mode. DFT relaxations from its two sides gave the structures before and after it. Those could stop at 0.05 eV/Å, so either may be a shelf and no true minimum.", "top_above_the_reactants_eV": {"rev-vdW-DF2": 0.11, "r²SCAN+rVV10": 0.09, "optB88-vdW": 0.15, "RPBE": 0.08, "range": "0.07 eV, 65% of their mean size (0.06 eV without RPBE)"}, "reaction_energy_eV": {"rev-vdW-DF2": -0.54, "r²SCAN+rVV10": -0.65, "optB88-vdW": -0.46, "RPBE": -0.39, "range": "0.26 eV, 51% of their mean size (0.19 eV without RPBE)", "signs": "agree"}, "rates": {"about": "By transition-state theory, at kT/h over the highest in free energy of the top and the two sides, with no tunnelling, diffusion or count of equivalent paths. Where two fragments meet, a constant is per site, and is to be multiplied by both coverages. The adsorbate's atoms vibrate harmonically on a rigid slab, with imaginary modes and those under 50 cm⁻¹ raised to that, which understates the entropy of what is loosely bound.", "°C": [200, 300, 400], "forward": {"rev-vdW-DF2_zero_point_change_to_the_top_eV": -0.09, "rev-vdW-DF2_prefactor_over_the_top_at_300_°C_per_s": "4.0e+12", "log10_rate_constant_per_s": {"rev-vdW-DF2": [12.3, 12.4, 12.5], "r²SCAN+rVV10": [12.6, 12.6, 12.7], "optB88-vdW": [12.0, 12.1, 12.2], "RPBE": [12.6, 12.7, 12.7], "range": [0.6, 0.6, 0.5], "range_without_RPBE": [0.6, 0.5, 0.5]}}, "backward": {"rev-vdW-DF2_zero_point_change_to_the_top_eV": 0.04, "rev-vdW-DF2_prefactor_over_the_top_at_300_°C_per_s": "5.3e+12", "log10_rate_constant_per_s": {"rev-vdW-DF2": [5.4, 6.7, 7.6], "r²SCAN+rVV10": [4.4, 5.9, 6.9], "optB88-vdW": [5.8, 7.0, 7.9], "RPBE": [7.3, 8.2, 8.9], "range": [2.9, 2.3, 2.0], "range_without_RPBE": [1.4, 1.1, 1.0]}}}, "in_rev-vdW-DF2": {"apart": {"cyclo[C(CH3)CH2CH2CH2CH2]*": "C to 1 Rh; H to 1 Rh", "cyclo[C(CH3)CH2CH2CH2CH]*": "C to 1 Rh; C to 2 Rh", "H*": "H to 2 Rh"}, "along_the_path": {"before": {"eV_against_the_top_on_the_structures_mesh": -0.01, "parting_C6–H7_Å": 1.29, "bonded": "C to 1 Rh (×2); H to 2 Rh"}, "top": {"eV_against_the_top_on_the_structures_mesh": 0.0, "parting_C6–H7_Å": 1.44, "bonded": "C to 1 Rh (×2); H to 2 Rh"}, "after": {"eV_against_the_top_on_the_structures_mesh": -0.34, "parting_C6–H7_Å": 2.6, "bonded": "C to 1 Rh (×2); H to 3 Rh"}}, "at_the_top": {"bonds_to_the_slab_Å": {"C5–Rh(s)": [2.17], "C6–Rh(s)": [2.28], "H7–Rh(s)": [1.75, 1.88]}, "own_bonds_Å": {"C1–C5": 1.51, "C5–C6": 1.46, "C6–C9": 1.53, "C9–C12": 1.53, "C5–C15": 1.53, "C12–C15": 1.53}, "bader_charge_e": 0.02, "bader_charges_e": {"C1": 0.01, "C5": -0.07, "C6": -0.08, "C9": 0.05, "C12": 0.03, "C15": 0.03}, "work_function_eV": {"clean": 5.37, "with_it": 4.38}, "d_band_centre_of_the_bonded_atoms_when_clean_eV": -1.69, "largest_move_of_a_slab_atom_Å": 0.36, "wavenumbers_cm-1": "340i 39 72 84 172 194 206 245 271 317 336 521 548 573 666 787 829 848 894 903 951 970 1007 1026 1076 1083 1122 1167 1191 1207 1235 1249 1281 1326 1337 1385 1388 1398 1404 1410 1425 2662 2851 2863 2898 2906 2914 2919 2971 3000 3024", "structure_Å": "C1 0.00 0.00 2.75; H2 -0.06 0.09 3.85; H3 0.56 0.87 2.37; H4 -1.04 0.06 2.37; C5 0.66 -1.31 2.39; C6 2.10 -1.45 2.51; H7 2.85 -1.65 1.30; H8 2.68 -0.55 2.78; C9 2.42 -2.74 3.25; H10 2.55 -2.48 4.32; H11 3.34 -3.24 2.91; C12 1.15 -3.59 3.07; H13 1.23 -4.18 2.11; H14 1.01 -4.35 3.86; C15 0.02 -2.57 2.98; H16 -0.35 -2.31 3.99; H17 -0.86 -2.93 2.40; Rh(s) 1.38 -1.49 0.35; Rh(s) 4.19 -1.52 -0.01"}}, "run_times": ["a search for a fragment's poses with the learned potential PET-MAD (97 atoms): 830 s on 16 vCPUs (AMD EPYC).", "a search for a step's saddles with the learned potential PET-MAD (97 atoms): 1,444 s on 16 vCPUs (Intel Xeon).", "rev-vdW-DF2 search for a saddle and its ends in our DFT code, with the learned potential PET-MAD choosing the steps (97 atoms): 1,683 s on 16 vCPUs (Intel Xeon).", "rev-vdW-DF2 relaxation of a slab in our DFT code (80 atoms): 67 s on 16 vCPUs (Intel Xeon).", "rev-vdW-DF2 single point on a slab in our DFT code, with a search for lower electronic states, 3 runs (80 to 97 atoms): 36 to 509 s each on 16 vCPUs (AMD EPYC).", "r²SCAN+rVV10 single point on a slab in our DFT code, with a search for lower electronic states, 2 runs (80 to 97 atoms): 157 to 234 s each on 16 vCPUs (AMD EPYC).", "optB88-vdW single point on a slab in our DFT code, with a search for lower electronic states, 2 runs (80 to 97 atoms): 69 to 129 s each on 16 vCPUs (AMD EPYC, Intel Xeon).", "RPBE single point on a slab in our DFT code, with a search for lower electronic states, 2 runs (80 to 97 atoms): 53 to 153 s each on 16 vCPUs (AMD EPYC, Intel Xeon).", "searches for saddles and their ends with a learned potential, and not DFT (97 atoms): 15 s on one shared H100.", "rev-vdW-DF2 force constants of an adsorbate by finite differences in our DFT code, 3 runs (97 atoms): 663 to 1,340 s each on 16 vCPUs (AMD EPYC, Intel Xeon)."]}